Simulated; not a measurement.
{"formula": "BaRhCuSb2", "space_group": "P4/nmm", "property": "band gap", "method": {"name": "HSE06, without phonons or spin–orbit coupling", "program": "dft", "known_error": "In our tests HSE06 closed several narrow gaps, of up to 0.3 eV, and an optical one of 0.75 eV. A zero can also be false where the real crystal has a lower symmetry."}, "values": {"band_gap_eV": 0.0, "band_gap_with_spin_orbit_eV": null}, "structure": {"origin_choice": 2, "cell": {"a": 4.721, "c": 10.569}, "sites": [["Ba", "2c", 0.25, 0.25, 0.247], ["Rh", "2a", 0.75, 0.25, 0], ["Cu", "2c", 0.25, 0.25, 0.6245], ["Sb", "2b", 0.75, 0.25, 0.5], ["Sb", "2c", 0.25, 0.25, 0.882]], "relaxed_in": "r²SCAN", "starting_structure": "a calculated one from the Open Quantum Materials Database"}, "ground_state": {"method": "r²SCAN", "program": "dft", "energy_above_hull_meV_per_atom": 93, "band_gap_eV": 0.0, "band_gap_with_spin_orbit_eV": 0.0, "magnetic_order": "none"}, "notes_on_the_results": {"notes": ["HSE06 with spin–orbit coupling wasn't run, since so plain a metal would have no gap with it either."]}, "run_times": {"this_property": ["HSE06 single point with band energies (10 atoms, 64 k-points, bands at 7 k-points): 42 s on 16 vCPUs (Intel Xeon)."]}}